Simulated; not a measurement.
{"formula": "Ca9Al4", "space_group": "I4/m", "property": "magnetic moments under pressure", "method": {"name": "r²SCAN, from cells of slightly less and more volume with the shape and atoms relaxed, at 0 K", "program": "dft", "known_error": "In our tests of r²SCAN on three strongly magnetic metals, the net moment's fall with pressure was within 12% of the measured one in two of them, but three times too small in YFe₂, and in 29 crystals whose d ln m/d ln V was 1 or more, another meta-GGA found no magnetic order in half, and typically differed by a factor of two in the rest."}, "caution": "The crystal's structure or ground state is in some doubt; see the notes after the results.", "values": {"log_moment_slope_with_log_volume": 0.88, "hydrostatic_bulk_modulus_GPa": 28.7}, "structure": {"cell": {"a": 12.413, "c": 5.323}, "sites": [["Ca", "2a", 0, 0, 0], ["Ca", "8h", 0.1129, 0.3793, 0], ["Ca", "8h", 0.3115, 0.6045, 0], ["Al", "8h", 0.0989, 0.7629, 0]], "relaxed_in": "r²SCAN", "starting_structure": "a guess, made by putting other elements into a structure that a learned potential had relaxed, and scaling its cell"}, "ground_state": {"method": "r²SCAN", "program": "dft", "energy_above_hull_meV_per_atom": 37, "magnetic_order": "antiferromagnetic"}, "notes_on_the_results": {"notes": ["With 2% less and more volume (steps of 0.02 in ln V), and the shape and atoms relaxed, in the same magnetic order, the pressure changes by +0.59 and −0.55 GPa, which is a bulk modulus of 28.7 GPa. Each 1% of volume changes a by 0.37% and c by 0.26%.", "The integral of the spin density's size, which is 0.10 μB per atom, changes by −1.73% when squeezed and by +1.79% when stretched, so d ln m/d ln V is 0.88.", "The remaining notes are on the crystal's structure and ground state.", "Only some starts reach its moments, and DFT often gives such a metal moments that the real one lacks, so this one's may not be real."]}, "run_times": {"this_property": ["r²SCAN relaxation in a fixed cell, 7 runs (26 atoms, 108 k-points, spin-polarised): from 49 s (1 step) to 2.4 min (4 steps) on 16 vCPUs, summing to 8.6 min."]}}